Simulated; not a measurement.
{"formula": "Na2Li2TiSe4", "space_group": "I-42m", "property": "relaxed structure and formation energy", "method": {"name": "r²SCAN+rVV10", "program": "dft"}, "notes": ["A learned potential took the relaxation's first steps, and DFT finished it. No distortion of lower symmetry was looked for, except any that an order of spins or orbitals brings, so the crystal may be unstable against one.", "The hull is built from a list of measured and predicted phases of these elements, in the same method. Most of those were relaxed by a learned potential and then loosely by DFT, which in a few left the potential's cell as it was.", "In our tests the cohesive energies of 22 transition metals missed by 0.4 eV per atom on average, and a compound carries its elements' errors in proportion.", "The formation energy is relative to bcc Na, bcc Li, ω-Ti (lower in r²SCAN+rVV10 than its usual form) and trigonal Se.", "Our list of phases has no other structure of this formula, so none was compared.", "The gap in r²SCAN+rVV10 is typically 20 to 30% too narrow, by our tests."], "structure": {"cell": {"a": 6.272, "c": 12.434}, "sites": [["Na", "4e", 0, 0, 0.2815], ["Li", "4c", 0, 0.5, 0], ["Ti", "2a", 0, 0, 0], ["Se", "8i", 0.2214, 0.2214, 0.1072]], "relaxed_in": "r²SCAN+rVV10", "before_relaxation": {"source": "a calculated one, made by putting other elements into a structure from the Materials Project or the Crystallography Open Database and relaxing it with the learned potential PET-OMat", "space_group": "I-42m", "cell": {"a": 6.322, "c": 12.76}, "sites": [["Na", "4e", 0, 0, 0.2782], ["Li", "4c", 0, 0.5, 0], ["Ti", "2a", 0, 0, 0], ["Se", "8i", 0.2219, 0.2219, 0.1047]]}}, "values": {"formation_energy_eV_per_atom": -1.328, "energy_above_hull_meV_per_atom": 45, "cohesive_energy_eV_per_atom": 3.69, "band_gap_eV": 2.49, "gap_is_direct": false, "least_direct_gap_eV": 2.68, "density_g_per_cm3": 2.88, "volume_Å3_per_atom": 27.17, "magnetic_order": "none", "dimensions_of_bonding": 3, "is_polar": false, "nearest_neighbours_Å": {"Ti–Se": 2.37, "Li–Se": 2.6, "Na–Se": 2.83}, "neighbours": {"Na": "4 Se (2 at 2.83 and 2 at 2.93 Å) [NaSe₄, with angles of 84, 111 and 122°]", "Li": "4 Se at 2.60 Å [LiSe₄ tetrahedron, angles 96 to 118°]", "Ti": "4 Se at 2.37 Å [TiSe₄ tetrahedron]", "Se": "1 Ti at 2.37 Å, 2 Li at 2.60 Å and 2 Na at 2.83 and 2.93 Å"}, "shortest_distances_of_other_pairs_Å": {"Li–Ti": 3.14, "Na–Ti": 3.5}, "lowest_mixture_of_other_formulas": [{"formula": "Na5Li3Ti2Se8", "space_group": "C2/c", "share_of_atoms": 0.5, "formation_energy_eV_per_atom": -1.365, "structure_is_by_analogy": true}, {"formula": "Na3LiTi2Se6", "space_group": "C2/m", "share_of_atoms": 0.333, "formation_energy_eV_per_atom": -1.359, "structure_is_from": "Alexandria"}, {"formula": "Li2Se", "space_group": "Fm-3m", "share_of_atoms": 0.167, "formation_energy_eV_per_atom": -1.42, "structure_is_from": "the Materials Project"}], "energy_above_that_mixture_meV_per_atom": 45}, "notes_on_the_results": {"notes": ["Through its 4 Se, Na shares an edge with 1 Ti, and corners with 4 Na (Na–Se–Na 103°), 8 Li and 2 Ti. Through its 4 Se, Li shares edges with 2 Ti, and corners with 8 Na and 4 Li (Li–Se–Li 117°). Through its 4 Se, Ti shares edges with 2 Na and 4 Li, and corners with 4 Na.", "No moments survive from a start with parallel spins.", "The band gap is indirect, from the zone-boundary point k = (0.5, 0.5, 0) to the zone-boundary point k = (0, 0, 1). The least direct gap lies at a point near k = (0.55, 0, 0). Here k is in the reciprocal axes of the conventional cell."], "on_the_method": {"known_error": "On compounds with a large volume per atom in our tests, it missed measured formation enthalpies by 0.06 eV per atom and volumes by 1.7% on average. Its competing phases and elements may have used any of our builds. Put on one zero, their energies agreed within 0.13 meV per atom in nine of ten, but about one magnetic run in fifty ended in another state."}}, "run_times": {"relaxation_and_ground_state": ["The learned potential PET-MAD, first guess at the structure, which DFT may not use (9 atoms): 11 s on 4 vCPUs (AMD EPYC).", "r²SCAN+rVV10 single point, 2 runs (9 atoms): 14 s (147 k-points) and 15 s (36 k-points, spin-polarised) on 4 vCPUs (Intel Xeon).", "r²SCAN+rVV10 relaxation (9 atoms, 36 k-points, 5 steps): 17 s on 4 vCPUs (Intel Xeon).", "r²SCAN+rVV10 single point with band energies, 3 runs (9 atoms, 36 k-points): from 18 s (bands at 30 k-points) to 24 s (bands at 41 k-points) on 4 vCPUs (Intel Xeon), summing to 65 s.", "Together these used 8.1 vCPU-minutes."]}}